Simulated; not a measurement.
{"formula": "NbVNi", "space_group": "Amm2", "property": "relaxed structure and formation energy", "method": {"name": "r²SCAN", "program": "dft", "known_error": "On alloys and other crystals with few anions or none in our tests, it missed measured formation enthalpies by 0.05 eV per atom and volumes by 1.5% on average. Its competing phases and elements may have used any of our builds. Put on one zero, their energies agreed within 0.13 meV per atom in nine of ten, but about one magnetic run in fifty ended in another state."}, "notes": ["A learned potential took the relaxation's first steps, and DFT finished it. No distortion of lower symmetry was looked for, except any that an order of spins or orbitals brings, so the crystal may be unstable against one.", "The hull is built from a list of measured and predicted phases of these elements, in the same method. Most of those were relaxed by a learned potential and then loosely by DFT, which in a few left the potential's cell as it was.", "In our tests the cohesive energies of 22 transition metals missed by 0.4 eV per atom on average, and a compound carries its elements' errors in proportion.", "The states at the Fermi level are averaged over about 0.1 eV.", "A label such as Nb1 counts that element's sites, in the structure's order.", "The formation energy is relative to bcc Nb, bcc V and ferromagnetic fcc Ni.", "The relaxed crystal is itself among the listed phases, one from the Materials Project."], "values": {"formation_energy_eV_per_atom": -0.176, "energy_above_hull_meV_per_atom": 13, "cohesive_energy_eV_per_atom": 5.43, "band_gap_eV": 0.0, "states_at_fermi_level_per_eV_per_atom": 0.89, "unenhanced_sommerfeld_coefficient_mJ_per_K2_per_mol_of_atoms": 2.1, "density_g_per_cm3": 8.1, "volume_Å3_per_atom": 13.84, "magnetic_order": "none", "dimensions_of_bonding": 3, "is_polar": true, "nearest_neighbours_Å": {"V–Ni": 2.37, "V–V": 2.37, "Ni–Ni": 2.39, "Nb–Ni": 2.74}, "neighbours": {"Nb1": "5 Ni (2 at 2.78, 2 at 2.83 and 1 at 2.92 Å), 7 V (2 at 2.87, 3 at 2.91 and 2 at 2.94 Å) and 4 Nb (3 at 2.98 and 1 at 3.15 Å)", "Nb2": "7 Ni at 2.74 to 2.98 Å, 5 V (3 at 2.86 and 2 at 2.91 Å) and 4 Nb (1 at 2.96 and 3 at 2.98 Å)", "V1 and V3": "4 V at 2.37 to 2.51 Å, 2 Ni at 2.51 to 2.52 Å and 6 Nb at 2.86 to 2.94 Å [icosahedron]", "V2": "6 Ni (2 at 2.37, 2 at 2.42 and 2 at 2.46 Å) and 6 Nb (4 at 2.86 and 2 at 2.91 Å) [icosahedron]", "Ni1": "4 V (1 at 2.37, 2 at 2.51 and 1 at 2.52 Å), 2 Ni at 2.47 Å and 6 Nb at 2.79 to 2.92 Å [icosahedron]", "Ni2": "4 Ni (1 at 2.39, 2 at 2.47 and 1 at 2.49 Å), 2 V at 2.42 and 2.46 Å and 6 Nb (2 at 2.74, 2 at 2.78 and 2 at 2.98 Å) [icosahedron]"}, "lowest_mixture_of_other_formulas": [{"formula": "Nb4V5Ni3", "space_group": "P-6m2", "share_of_atoms": 0.8, "formation_energy_eV_per_atom": -0.167, "structure_is_from": "our own calculations"}, {"formula": "NbNi3", "space_group": "Pmmn", "share_of_atoms": 0.142, "formation_energy_eV_per_atom": -0.281, "structure_is_from": "the Materials Project"}, {"formula": "Nb7Ni6", "space_group": "R-3m", "share_of_atoms": 0.058, "formation_energy_eV_per_atom": -0.21, "structure_is_from": "the Materials Project"}], "energy_above_that_mixture_meV_per_atom": 10}, "structure": {"cell": {"a": 8.052, "b": 4.884, "c": 8.445}, "sites": [["Nb", "4c", 0.1957, 0, 0], ["Nb", "4c", 0.3162, 0, 0.3342], ["V", "2a", 0, 0, 0.4874], ["V", "2b", 0.5, 0, 0.814], ["V", "4d", 0, 0.2464, 0.2457], ["Ni", "4c", 0.2554, 0, 0.6589], ["Ni", "4e", 0.5, 0.2451, 0.0632]], "relaxed_in": "r²SCAN", "before_relaxation": {"source": "a calculated one from the Materials Project", "space_group": "Amm2", "cell": {"a": 8.069, "b": 4.895, "c": 8.467}, "sites": [["Nb", "4c", 0.1954, 0, 0], ["Nb", "4c", 0.316, 0, 0.3346], ["V", "2a", 0, 0, 0.4875], ["V", "2b", 0.5, 0, 0.8145], ["V", "4d", 0, 0.2469, 0.2456], ["Ni", "4c", 0.2557, 0, 0.6591], ["Ni", "4e", 0.5, 0.2453, 0.0637]]}}, "notes_on_the_results": {"notes": ["The crystal lies 13 meV per atom above another structure of this formula, one from our own calculations in space group Ama2. That structure has a formation energy of −0.189 eV per atom and 13.8 Å³ per atom, and is listed with 12 atoms in its primitive cell. On its own mesh of k-points, that structure's gap is zero in r²SCAN.", "No lower state came from starting with parallel or opposed spins."]}, "run_times": {"relaxation_and_ground_state": ["The learned potential PET-OMat, first guess at the structure, which DFT may not use (12 atoms): 12 s on 4 vCPUs (Intel Xeon).", "r²SCAN single point, 19 runs: from 16 s (12 atoms, 240 k-points, light settings) to 2.9 min (24 atoms, 90 k-points, spin-polarised, light settings) on 4 vCPUs (Intel Xeon), summing to 20 min.", "r²SCAN single point, 2 runs (24 atoms, spin-polarised, light settings): 53 s (120 k-points) and 61 s (90 k-points) on 16 vCPUs (AMD EPYC).", "r²SCAN single point (24 atoms, 128 k-points, spin-polarised, light settings): 5 s on one H100 GPU.", "r²SCAN relaxation (12 atoms, 256 k-points, 6 steps): 42 s on 4 vCPUs (Intel Xeon 6975P-C).", "r²SCAN single point with band energies (12 atoms, 288 k-points, bands at 219 k-points): 70 s on 4 vCPUs (Intel Xeon 6975P-C).", "Together these used 2.0 vCPU-hours and 5 s of an H100."]}}